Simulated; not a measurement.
{"material": "amorphous B₅₈Si₄₂ oxynitride with 28% N", "family": "silicate glasses and oxynitrides", "design": {"base": "B", "second": "Si", "second_percent": 42, "third": null, "third_percent": 0, "fourth": null, "fourth_percent": 0, "nitrogen": 28}, "nominal_atomic_percent": {"B": 23.2, "N": 16.8, "O": 43.2, "Si": 16.8}, "method": "One cell of this glass, which learned potentials quenched from the melt and DFT then relaxed. One cell's values scatter about the glass's. Springs kept the hot anions from pairing. So fast a quench leaves more disorder than a real glass has, and the composition may really crystallise or unmix. VASP then calculated the cells in r²SCAN+rVV10 at one k-point, without spin. A cell counts as relaxed if no force is over 0.15 eV/Å. A learned potential proposes how the ions follow a strain or a field, and directions in which it slides are pinned. That can leave one cell's modulus a fifth too high. The moduli are Voigt's averages, an upper bound. Neighbours are counted within 1.32 times the cation's usual distance to its three nearest anions, and their means are over the cations. The mean bond length averages each kind of bond's median. The formation energy is from the elements' crystals and molecules, whose runs had their own cutoff and k-meshes, with no correction. The electrons' responses are plain r²SCAN's. The spectrum is of independent electrons on a finer mesh, with the empty bands raised by HSE06's shift. Tauc's line is fitted where α is 30,000 to 200,000 per cm, and no gap is given where it ends well below the cells' lowest transitions. The index is at 633 nm, from ε∞ in a finite field, with that spectrum's dispersion.", "check_against_measurements": {"summary": "Against measurements on dense films and bulk glasses of oxides and oxynitrides, this method's mean error, and its root-mean-square error in a change, were: density 1% low and 5% (45 cases); Young's modulus 18% low and 21% (29 cases); index 1% high and 3% (34 cases); dielectric constant κ 3% low and 37% (76 cases); Tauc gap 13% low and 23% (31 cases, and 1 with no value). Over amorphous materials of all sorts, they were 1% high and 2% for 50 bond lengths, and 1% high and 13% for 53 coordination numbers. No formation energy or thermal conductivity was compared.", "properties": {"density": {"bar": "met", "least_change_taken_as_resolved": "12%"}, "Young's modulus": {"bar": "missed, with an error in a change of 21% (23% among films), against a bar of 11% and 64% for predicting no change", "least_change_taken_as_resolved": "26%"}, "refractive index": {"bar": "missed, with an error in a change of 4.1% among films, against a bar of 3.5% and 19% for predicting no change", "least_change_taken_as_resolved": "7%"}, "dielectric constant κ": {"bar": "missed, with an error in a change of 37% (45% among films), against a bar of 15% and 90% for predicting no change", "least_change_taken_as_resolved": "57%"}, "Tauc gap": {"bar": "missed, with an error in a change of 23%, against a bar of 9% and 39% for predicting no change", "least_change_taken_as_resolved": "26%"}, "mean bond length": {"bar": "missed, with an error in a change of 2.7% among films, against a bar of 2% and 22% for predicting no change", "least_change_taken_as_resolved": "4%"}, "mean coordination number": {"bar": "missed, with an error in a change of 13% (15% among films), against a bar of 10% and 69% for predicting no change", "least_change_taken_as_resolved": "17%"}}}, "atoms_in_the_cell": {"B": 23, "N": 17, "O": 43, "Si": 17}, "density_g_per_cm3": 2.134, "youngs_modulus_gpa": 65.205, "mean_coordination": 3.425, "mean_bond_length_angstrom": 1.531, "formation_energy_ev_per_atom": -2.167, "static_dielectric_constant": 4.125, "refractive_index": 1.576, "tauc_gap_ev": 5.235, "bulk_modulus_gpa": 43.788, "shear_modulus_gpa": 26.044, "electronic_dielectric_constant": 2.446, "hse06_gap_between_levels_at_gamma_ev": 5.685, "failures": [], "structure_from_the_learned_potential": {"cubic_cell_side_angstrom": 10.879, "positions_angstrom": {"B": [[1.67, 3.298, 3.661], [9.409, 0.205, 2.279], [4.321, 0.53, 0.031], [3.986, 3.266, 0.211], [2.836, 5.585, 3.878], [2.73, 5.279, 0.748], [7.905, 2.235, 4.468], [5.192, 5.376, 0.846], [4.195, 1.35, 9.213], [0.746, 9.335, 0.295], [7.3, 10.737, 3.141], [1.172, 4.673, 8.155], [0.184, 9.911, 7.095], [8.498, 3.63, 8.999], [7.323, 8.443, 9.499], [2.597, 4.256, 7.14], [6.142, 6.325, 6.25], [8.866, 6.267, 2.878], [4.463, 2.962, 7.328], [5.284, 9.828, 1.851], [8.24, 4.014, 3.161], [0.719, 6.86, 0.304], [8.671, 8.767, 2.95]], "N": [[10.371, 0.44, 3.362], [8.194, 7.516, 2.454], [7.291, 1.005, 4.077], [4.204, 10.638, 1.221], [3.921, 6.102, 0.873], [8.34, 10.087, 2.362], [5.532, 8.464, 1.459], [5.901, 10.461, 2.954], [9.453, 1.379, 1.43], [4.581, 10.878, 9.578], [2.976, 8.535, 2.28], [3.299, 8.317, 5.218], [5.218, 3.958, 0.556], [8.991, 2.921, 3.807], [0.559, 3.355, 2.726], [4.019, 1.918, 10.553], [1.377, 5.745, 0.984]], "O": [[10.403, 6.679, 10.52], [7.115, 5.435, 6.538], [2.818, 3.935, 0.444], [5.376, 2.307, 2.578], [3.845, 9.153, 7.688], [2.594, 0.014, 5.907], [8.196, 5.31, 3.588], [8.517, 4.939, 9.471], [6.91, 1.73, 0.484], [2.513, 4.519, 8.526], [10.156, 5.968, 2.512], [9.481, 8.801, 4.048], [6.156, 7.291, 5.238], [0.087, 4.717, 8.904], [1.292, 9.091, 7.123], [10.532, 10.363, 5.922], [3.602, 3.657, 6.498], [10.38, 9.521, 10.699], [2.632, 4.27, 3.657], [3.77, 8.394, 10.31], [1.295, 8.081, 0.296], [8.436, 8.826, 8.781], [7.158, 3.005, 5.347], [3.967, 1.886, 7.996], [1.297, 4.583, 6.747], [2.556, 0.221, 3.229], [7.592, 7.905, 10.718], [7.52, 3.729, 2.039], [1.059, 9.09, 4.053], [4.819, 6.276, 6.718], [4.106, 6.016, 4.165], [10.12, 4.248, 0.577], [8.277, 3.358, 7.693], [5.744, 3.326, 7.488], [6.068, 8.62, 8.985], [6.375, 5.997, 1.116], [1.836, 6.517, 3.786], [1.846, 2.243, 4.538], [1.447, 10.356, 0.891], [4.431, 1.321, 4.742], [10.483, 10.332, 8.25], [8.484, 0.162, 10.012], [8.851, 2.644, 9.853]], "Si": [[7.08, 3.825, 6.73], [6.29, 2.926, 1.385], [10.187, 2.119, 2.851], [4.5, 7.118, 5.311], [8.466, 1.496, 0.033], [3.971, 7.841, 0.982], [6.935, 7.512, 1.263], [0.184, 4.792, 1.791], [9.983, 5.164, 10.118], [10.6, 9.949, 4.366], [9.463, 9.906, 9.421], [4.568, 9.234, 9.146], [2.845, 0.968, 4.63], [2.29, 8.095, 3.792], [5.602, 1.126, 3.659], [2.776, 9.373, 6.497], [2.721, 10.202, 1.905]]}}, "structure_relaxed_by_dft": {"cubic_cell_side_angstrom": 10.874, "positions_angstrom": {"B": [[1.682, 3.308, 3.653], [9.404, 0.207, 2.251], [4.31, 0.523, 0.039], [3.96, 3.256, 0.216], [2.864, 5.585, 3.863], [2.707, 5.273, 0.775], [7.903, 2.243, 4.448], [5.169, 5.373, 0.844], [4.251, 1.336, 9.215], [0.74, 9.333, 0.3], [7.295, 10.732, 3.134], [1.2, 4.584, 8.229], [0.175, 9.924, 7.09], [8.531, 3.611, 8.941], [7.32, 8.418, 9.477], [2.593, 4.184, 7.155], [6.156, 6.349, 6.252], [8.841, 6.287, 2.899], [4.494, 2.946, 7.303], [5.278, 9.816, 1.863], [8.217, 4.026, 3.174], [0.708, 6.853, 0.308], [8.656, 8.778, 2.926]], "N": [[10.369, 0.44, 3.337], [8.177, 7.526, 2.444], [7.287, 1.013, 4.066], [4.196, 10.634, 1.232], [3.897, 6.1, 0.882], [8.328, 10.098, 2.333], [5.518, 8.46, 1.453], [5.893, 10.432, 2.978], [9.461, 1.382, 1.4], [4.629, 10.86, 9.594], [2.968, 8.535, 2.284], [3.288, 8.32, 5.223], [5.191, 3.959, 0.548], [8.991, 2.925, 3.791], [0.564, 3.369, 2.735], [3.997, 1.908, 10.544], [1.354, 5.741, 0.999]], "O": [[10.386, 6.664, 10.515], [7.136, 5.465, 6.521], [2.792, 3.923, 0.479], [5.358, 2.265, 2.535], [3.848, 9.162, 7.681], [2.598, 0.032, 5.916], [8.163, 5.327, 3.59], [8.536, 4.92, 9.423], [6.92, 1.779, 0.429], [2.557, 4.414, 8.552], [10.148, 6.002, 2.559], [9.467, 8.811, 4.031], [6.156, 7.346, 5.256], [0.153, 4.627, 9.028], [1.288, 9.107, 7.118], [10.517, 10.371, 5.915], [3.583, 3.599, 6.479], [10.369, 9.527, 10.697], [2.663, 4.269, 3.639], [3.767, 8.39, 10.29], [1.292, 8.076, 0.288], [8.443, 8.801, 8.768], [7.135, 3.047, 5.295], [4.058, 1.857, 7.984], [1.281, 4.534, 6.81], [2.541, 0.223, 3.251], [7.578, 7.887, 10.702], [7.477, 3.725, 2.073], [1.051, 9.088, 4.057], [4.822, 6.281, 6.717], [4.132, 6.037, 4.152], [10.033, 4.27, 0.65], [8.291, 3.35, 7.634], [5.748, 3.395, 7.458], [6.069, 8.588, 8.952], [6.359, 5.988, 1.107], [1.848, 6.508, 3.799], [1.844, 2.259, 4.543], [1.438, 10.352, 0.91], [4.434, 1.339, 4.74], [10.469, 10.338, 8.249], [8.462, 0.149, 10.009], [8.907, 2.626, 9.791]], "Si": [[7.089, 3.849, 6.688], [6.274, 2.933, 1.368], [10.187, 2.123, 2.834], [4.503, 7.135, 5.315], [8.475, 1.51, 0.001], [3.951, 7.843, 0.969], [6.916, 7.504, 1.255], [0.158, 4.815, 1.829], [9.967, 5.136, 10.148], [10.588, 9.954, 4.359], [9.45, 9.897, 9.415], [4.581, 9.23, 9.136], [2.846, 0.988, 4.639], [2.282, 8.095, 3.791], [5.602, 1.121, 3.654], [2.774, 9.384, 6.498], [2.718, 10.209, 1.923]]}}, "run_times": ["melt and quench on the learned potential PET-MAD-S 1.6 (with VASP's single points, to correct its pressure), 6 runs (100 atoms): 7,195 to 9,076 s each on 4 vCPUs (AMD EPYC).", "r²SCAN+rVV10 relaxation in VASP, 6 runs (100 atoms): 307 to 617 s each on 16 vCPUs (AMD EPYC, Intel Xeon).", "r²SCAN response to a field in VASP, 4 runs (100 atoms): 978 to 1,528 s each on 16 vCPUs (AMD EPYC, Intel Xeon).", "r²SCAN+rVV10 force constants in VASP, 4 runs (100 atoms): 411 to 1,035 s each on 16 vCPUs (AMD EPYC, Intel Xeon).", "r²SCAN+rVV10 elastic constants in VASP, 6 runs (100 atoms): 543 to 1,218 s each on 16 vCPUs (AMD EPYC, Intel Xeon).", "HSE06 levels in VASP, 4 runs (100 atoms): 118 to 184 s each on 16 vCPUs (AMD EPYC).", "r²SCAN optical spectrum in VASP, 4 runs (100 atoms): 421 to 679 s each on 16 vCPUs (AMD EPYC, Intel Xeon).", "r²SCAN response to a field in VASP (again, by damped steps, as the Born charges had missed their sum rule) (100 atoms): 1,214 s on 16 vCPUs (Intel Xeon)."]}